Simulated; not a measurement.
{"material": "amorphous Al₇₂Si₁₈Ca₁₀ oxide", "nominal_atomic_percent": {"Al": 28.35, "Ca": 3.94, "O": 60.63, "Si": 7.09}, "how_its_cells_were_made": "The learned potential PET-MAD-S 1.6 cooled 6 melts of about 99 atoms (starting temperature 3100 to 3500 K) at 68 to 76 K/ps, with its pressure corrected to DFT's, to 45% of their starting temperature, and then to 300 K in a few ps. VASP, in r²SCAN+rVV10 without spin, then relaxed each glass's atoms and volume at 0 K. Springs kept the hot anions from pairing. So fast a quench leaves more disorder than a real glass has, and the composition may really crystallise or unmix.", "cell": "Number 5 of 6. One cell's values scatter about the glass's.", "atoms_in_the_cell": {"Al": 28, "Ca": 4, "O": 60, "Si": 7}, "structure": {"method": "A learned potential's quench, last relaxed in r²SCAN+rVV10 by our DFT code.", "cubic_cell_side_angstrom": 10.383, "positions_angstrom": {"Al": [[3.37, 1.43, 1.59], [3.6, 2.33, 4.35], [7.58, 0.6, 7.22], [0.79, 3.6, 4.88], [1.12, 9.14, 2.11], [9.77, 6.2, 5.9], [5.79, 3.38, 5.51], [8.67, 7.3, 2.95], [7.94, 4.25, 0.52], [8.53, 0.0, 3.21], [6.99, 7.09, 0.33], [8.59, 4.45, 3.44], [3.49, 5.38, 4.68], [10.22, 6.13, 1.1], [4.92, 0.11, 5.58], [1.17, 8.21, 9.56], [3.72, 9.5, 3.26], [6.37, 2.08, 2.51], [10.32, 8.99, 6.74], [7.49, 8.61, 5.88], [6.62, 5.95, 4.88], [6.14, 8.28, 3.04], [4.21, 8.38, 0.35], [9.81, 5.8, 8.77], [2.39, 6.68, 7.4], [10.01, 0.21, 0.44], [8.34, 3.97, 6.63], [3.32, 4.22, 9.19]], "Ca": [[6.23, 0.19, 0.12], [5.86, 6.1, 8.05], [5.29, 4.68, 1.97], [0.92, 3.11, 1.59]], "O": [[7.96, 8.78, 3.96], [8.55, 2.2, 6.75], [8.51, 9.96, 10.15], [9.96, 4.38, 5.89], [8.48, 6.13, 4.4], [6.54, 7.16, 6.14], [6.64, 5.41, 0.27], [8.76, 5.66, 2.02], [7.43, 8.01, 1.74], [5.08, 1.73, 1.36], [10.19, 8.83, 8.5], [5.07, 5.03, 5.37], [1.84, 3.36, 8.65], [5.59, 7.72, 9.89], [1.39, 8.87, 5.88], [0.64, 6.34, 7.41], [5.1, 8.99, 4.33], [2.57, 2.01, 0.2], [4.88, 8.9, 1.89], [3.53, 5.65, 8.17], [6.11, 6.5, 3.3], [2.22, 8.4, 3.47], [8.34, 7.3, 9.54], [7.5, 3.49, 2.18], [9.44, 0.08, 6.57], [0.5, 6.69, 9.93], [0.15, 1.64, 9.98], [4.79, 3.31, 9.06], [3.48, 5.8, 2.94], [7.61, 9.25, 7.86], [9.52, 4.74, 10.23], [2.47, 8.29, 8.36], [6.4, 1.24, 8.35], [6.57, 3.71, 7.28], [4.16, 9.81, 7.01], [8.55, 5.47, 7.56], [0.71, 1.97, 5.54], [0.94, 9.43, 0.33], [2.07, 0.59, 8.34], [7.36, 3.0, 9.82], [2.78, 7.41, 0.8], [7.42, 4.1, 4.98], [10.24, 7.72, 2.13], [3.48, 4.88, 0.49], [2.57, 3.9, 4.95], [7.21, 0.58, 2.27], [6.73, 10.3, 5.84], [2.75, 2.54, 2.79], [2.92, 6.81, 5.64], [3.67, 0.55, 4.31], [9.13, 7.88, 6.19], [10.16, 3.67, 3.42], [1.25, 5.34, 1.72], [2.65, 10.24, 2.0], [4.75, 2.03, 5.9], [3.99, 9.83, 9.75], [0.61, 6.59, 4.63], [8.81, 1.25, 4.34], [10.05, 0.02, 2.23], [5.35, 2.94, 3.71]], "Si": [[6.24, 2.83, 8.67], [9.62, 1.44, 5.7], [1.73, 7.69, 4.85], [3.26, 9.84, 8.29], [2.72, 5.9, 1.49], [8.62, 8.81, 9.02], [1.64, 1.88, 9.28]]}}, "density": {"method": "The volume that VASP's r²SCAN+rVV10 gave after the learned potential's quench.", "known_error": "It was 4% from the measured density (root mean square) in 45 oxide glasses and dense films.", "g_per_cm3": 3.07}, "thermal_conductivity": {"method": "Calculated by the harmonic theory of Allen and Feldman, in r²SCAN+rVV10 without spin, by our plane-wave PAW DFT code. That relaxed the cell's atoms again at its volume, to 0.003 eV/Å, and found its force constants by perturbation theory, at 500 eV and Γ. They were interpolated to 4×4×4 wavevectors, with the long-ranged forces of the Born charges. A mode's diffusivity sums its couplings to the others by the heat flux, and we gave that sum's delta function a Gaussian's standard deviation of 1.5 meV, which is four spacings of the lower half of the modes. The modes have Bose–Einstein statistics, and the structure is frozen at every temperature. Anharmonicity, the long free paths of sound waves, any electrons' heat and a film's interfaces are left out.", "known_error": "It usually reads low, and it failed its check on films. For about 55 bulk oxide glasses at room temperature, it gave a median 0.8 of the measured value, and 0.65 to 1.1 for eight in ten. About a quarter of those were measured as diffusivities, which we multiplied by our own heat capacities. For 19 oxide and nitride films the median was 0.8 too, but that range was 0.5 to 1.6, and it predicted the changes between one laboratory's films no better than assuming none. In–Zn and In–Ga–Zn oxides read 0.45 to 0.75, and no oxide of Hf or Zr could be checked. Other temperatures are nearly unchecked, and the cold values can be much lower still, as Si₃N₄'s was at 100 K.", "at_300_k_w_per_m_k": 1.22, "along_x_y_and_z_at_300_k_w_per_m_k": [1.24, 1.24, 1.17], "by_temperature_w_per_m_k": {"100 K": 0.485, "150 K": 0.752, "200 K": 0.956, "250 K": 1.11, "300 K": 1.22, "400 K": 1.36, "500 K": 1.45, "600 K": 1.5}}, "dielectric_response": {"method": "Perturbation theory in r²SCAN+rVV10 by our DFT code, on a shifted 2×2×2 mesh, with the ions' part from the harmonic modes at Γ. One soft mode can dominate that part in a cell.", "known_error": "These weren't themselves checked against measurements. In 356 oxide cells both constants were a median 2% above those of a method in VASP, whose static constant erred by about 25% against measured oxides. That one was 1.6 to 1.8 times too high for five of nine films with much La or Zr, and only 0.4 to 0.6 of the four highest measured constants, those of Nb₂O₅, SrTa₂O₆, LaLuO₃ and a bismuth borate.", "electronic_dielectric_constant": 2.77, "static_dielectric_constant": 8.03, "mean_born_charges_e": {"Al": 2.75, "Ca": 2.41, "O": -1.81, "Si": 3.12}}, "run_times": ["r²SCAN+rVV10 relaxation, perturbation theory with a field and Allen–Feldman sums in our DFT code (99 atoms): 338 s on 16 vCPUs (AMD EPYC)."]}